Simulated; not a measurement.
{"formula": "TiS", "space_group": "P-6m2", "property": "core-level shift in X-ray photoemission", "of": {"line": "S 2p", "reference": "2H-TaS₂, in space group 194"}, "method": {"name": "r²SCAN without spin–orbit coupling, with a core electron lifted to the Fermi level on one atom in a supercell of 54 atoms, and the valence electrons relaxed (ΔSCF). Our own script subtracts the reference crystal's result", "program": "VASP 6.6.1", "known_error": "In our tests on 43 lines of metals it missed the measured shifts by 0.3 eV on average, and Pd's and Pt's in intermetallics were about 0.6 too high."}, "notes": ["A positive shift is a higher binding energy than the reference's. The initial-state part is from the level's depth in the ground state, and the screening part is positive where the hole is screened less well than in the reference. Satellites, vibrations and surfaces are left out.", "The level's depth is from the crystal's own cell, and the screening part from two runs of the supercell with the same settings, with the hole and without. There the hole's atom is a species of its own, and the others may have softer PAW files.", "The reference was calculated at its measured structure."], "values": {"binding_energy_from_the_fermi_level_eV": 162.65, "binding_energy_shift_eV": 1.84, "initial_state_part_eV": 1.58, "screening_part_eV": 0.25, "counted_from": "the Fermi level", "reference_counted_from": "the Fermi level"}, "structure": {"cell": {"a": 3.266, "c": 3.212}, "sites": [["Ti", "1a", 0, 0, 0], ["S", "1d", "1/3", "2/3", 0.5]], "relaxed_in": "r²SCAN", "starting_structure": "a calculated one from the Materials Project"}, "ground_state": {"method": "r²SCAN", "program": "our DFT code", "energy_above_hull_meV_per_atom": 0, "magnetic_order": "none"}, "run_times": {"this_property": ["VASP, r²SCAN ground state with its core levels, 2 runs: 26 s (6 atoms, 900 k-points) and 29 s (2 atoms, 8,400 k-points) on 16 vCPUs.", "VASP, r²SCAN ΔSCF core-level binding energy from a ground state and a core-hole run, 2 runs (54 atoms): 8.2 min (4×4×4 k-mesh) and 13 min (48 k-points) on 16 vCPUs.", "Together these used 6.0 vCPU-hours.", "Its runs, timed or not, include those on its reference."]}}